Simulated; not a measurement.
{"formula": "AgBi3Te5", "space_group": "C2/m", "property": "point defect", "of": {"defect": "Te vacancy", "site": ["Te", "4i", 0.3369, 0, 0.7592]}, "method": {"name": "r²SCAN+rVV10 supercell at one k-point, searched from several starting structures in PBEsol, corrected for its size, and set against HSE06's band edges", "program": "VASP 6.6.1, with our DFT code for the band edges and the permittivity, and pydefect 0.10.1 for the correction", "known_error": "Seven anion vacancies' levels were 0.6 eV from measured ones on average; formation energies were 0.5 eV off for Schottky and Frenkel pairs, nearly all in halides, and a like calculation of neutral oxygen vacancies was 0.8 eV off."}, "notes": ["The remaining notes are on the crystal's structure and ground state.", "The ground state's band edges weren't searched for again with spin–orbit coupling, so its gap with that may be too wide. The ground state's two gaps alone don't show whether spin–orbit coupling has inverted the bands.", "r²SCAN+rVV10 puts Cu's and Ag's filled d levels too high, so such a compound's gap is typically 0.6 to 1.1 eV too narrow, and can close.", "With spin–orbit coupling a gap in r²SCAN+rVV10 is usually too narrow, unless the bands are inverted, so it needn't be nearer the real one than the gap without."], "caution": "Some of these results are doubtful; see the notes after them.", "values": {"host_band_gap_eV": 0.6, "stable_charges": [2, 0], "further_charges_may_be_stable": true, "transition_levels": [{"charges": "+2/0", "above_valence_band_eV": 0.15, "below_conduction_band_eV": 0.45}], "formation_energy_with_fermi_level_at_valence_band_top_eV": {"+2": 1.11, "+1": 1.46, "0": 1.41}, "formation_energy_with_fermi_level_in_mid_gap_eV": 1.41, "growth_for_these_energies": {"favours_the_defect": "most", "chemical_potentials_from_elements_at_0_K_eV": {"Te": -0.24}, "in_equilibrium_with": ["the phases into which the crystal would decompose, in its place", "elemental Ag", "solid Ag₂Te from the Materials Project"]}, "opposite_growth": {"chemical_potentials_from_elements_at_0_K_eV": {"Te": 0.0}, "in_equilibrium_with": ["the phases into which the crystal would decompose, in its place", "elemental Te"], "adds_to_formation_energy_eV": 0.24}, "capture_of_a_carrier": {"charge_before": 1, "captures": "hole", "zero_phonon_line_eV": 0.35, "relaxation_energy_eV": 0.22, "mean_phonon_energy_meV": 10, "huang_rhys_factor": 22.1, "classical_barrier_to_nonradiative_capture_eV": 0.02, "emission_peak_if_radiative_eV": null, "emission_width_at_300_K_eV": null}}, "structure": {"cell": {"a": 14.661, "b": 4.412, "c": 18.42, "beta": 94.15}, "sites": [["Ag", "2a", 0, 0, 0], ["Ag", "2d", 0, 0.5, 0.5], ["Bi", "4i", 0.0295, 0, 0.2862], ["Bi", "4i", 0.2424, 0, 0.6069], ["Bi", "4i", 0.2809, 0, 0.1058], ["Te", "4i", 0.0707, 0, 0.8623], ["Te", "4i", 0.1328, 0, 0.4476], ["Te", "4i", 0.3369, 0, 0.7592], ["Te", "4i", 0.357, 0, 0.9627], ["Te", "4i", 0.4084, 0, 0.3596]], "relaxed_in": "r²SCAN+rVV10", "starting_structure": "a guess, made by putting other elements into another crystal's structure, and relaxing or resizing it with learned potentials"}, "ground_state": {"method": "r²SCAN+rVV10", "program": "our DFT code", "energy_above_hull_meV_per_atom": 25, "magnetic_order": "none"}, "notes_on_the_results": {"notes": ["Charges from +2 to 0 were calculated, in a supercell of 54 atoms whose images lie 9.9 Å apart. There, at one mean-value k-point, away from Γ, VASP relaxed nine defect structures with PBEsol, and then, with r²SCAN+rVV10, the best at each charge that the defect held. A relaxation stops, often at its first step in the second functional, once it is predicted to gain under 4 meV more in the first or 8 meV in the second, and that gain is counted. One that runs out of steps may have up to 50 meV left. The size correction (after Kumagai and Oba) uses a static permittivity taken as 40 to 172 by axis. In our DFT code's perturbation theory with r²SCAN a polar vibration is too near zero in frequency to fix the permittivity, and that vibration is taken as real and very soft. That functional gives this crystal a direct gap of only 0.48 eV, so the permittivity is a rough one, from a coarse k-mesh that avoids the points of high symmetry. Of three sites it is on the one that is lowest at a charge of +2, by 0.32 and 0.40 eV in PBEsol. Its other charges were started only there, and on another site its levels may differ. Of the five sites that Te has, only three were calculated.", "Aligned by the mean electrostatic potential, HSE06's valence-band top lies 0.19 eV below r²SCAN+rVV10's, and its conduction-band bottom 0.02 eV above r²SCAN+rVV10's, whose gap is 0.39 eV with the supercell's settings. These values leave out spin–orbit coupling, which narrows the ground state's gap by 0.34 eV. Unless it is said below, a deep level stays put while those edges move, so its depth changes by that edge's shift.", "The level (+2/0) takes more than one electron at once (negative U), and there the charge +1 lies 0.20 eV higher.", "At a charge of +2, its 3 nearest Bi (at first 3.04 to 3.10 Å away) move about 0.15 Å outwards. At a charge of 0, its 3 nearest Bi (at first 3.04 to 3.10 Å away) move by up to 0.8 Å inwards.", "These energies put the crystal 25 meV per atom above its competing phases of other formulas, which is within the functional's error, so it is taken as level with them, which narrows the chemical potentials' range or fixes them.", "At a charge of +1 the defect can capture a hole from the valence-band top, which frees 0.35 eV. The atoms then move, by 5.7 amu^½ Å in mass-weighted distance, and give 0.22 eV to phonons, so the emission peaks at 0.13 eV. Of that relaxation, 0.03 eV is the correction for the cell's size, mostly for the ions' polarisation beyond it. The motion and its forces are only those within the cell. By the forces that set off that motion, the phonons' mean energy is 10 meV, and so the Huang–Rhys factor is 22. That makes the band 0.11 eV wide at half its height in the cold, and 0.25 eV at 300 K. The two states' parabolas cross 0.02 eV up, which is the classical barrier to capture without light. Any error in HSE06's gap passes into these energies. This capture is at the level (+2/+1), 0.35 eV above the valence-band top and 0.25 eV below the conduction-band bottom. That isn't among the levels above, since the state at a charge of +1 misses being stable by 0.20 eV where it comes nearest. In that state, with one unpaired electron and 52% of the atoms' spin on three Bi and one Te, its 3 nearest Bi (at first 3.04 to 3.10 Å away) move by under 0.05 Å on average. Stiff modes rule the phonons' mean energy, so the Huang–Rhys factor is a lower bound. By these energies so much of what the capture frees goes to phonons that it would hardly give light, so its peak and width are only for information. In our tests in GaN, this method's emission peaks were 0.15 to 0.9 eV too low.", "No run was made at a negative charge, since the search stops where PBEsol shows no level of the defect's own for more electrons, so such a state isn't ruled out. That near the valence-band top, and at so high a charge, (+2/0) may not lie in the gap at all, given the error of the correction for the cell's size. Not every starting structure settled in the search for a distortion that traps an electron at a charge of +2, so a lower state at a charge of +1 may have been missed.", "The level (+2/0) lies inside r²SCAN's own valence band, and would leave the gap if it moved with that edge to HSE06's."]}, "run_times": {"this_property": ["Our DFT code, r²SCAN single point (18 atoms, 15 k-points): 10 s on 4 vCPUs (AMD EPYC).", "Our DFT code, r²SCAN single point (18 atoms, 80 k-points): 12 s on 16 vCPUs (AMD EPYC).", "Our DFT code, r²SCAN single point with band energies, 5 runs (18 atoms, 48 k-points): from 12 s (bands at 11 k-points) to 21 s (bands at 60 k-points) on 16 vCPUs (AMD EPYC), summing to 73 s.", "Our DFT code, r²SCAN single point with band energies (18 atoms, 40 k-points, bands at 4 k-points): 24 s on 4 vCPUs (AMD EPYC).", "Our DFT code, HSE06 single point with band energies (18 atoms, 24 k-points, bands at 4 k-points): 4.2 min on 32 vCPUs (AMD EPYC).", "Our DFT code, HSE06 single point (18 atoms, 24 k-points): 3.0 min on 32 vCPUs (AMD EPYC).", "Our DFT code, r²SCAN DFPT permittivity and Born charges with their ground state (18 atoms, 15 k-points): 5.8 min on 16 vCPUs (AMD EPYC).", "Our DFT code, r²SCAN DFPT Γ-point phonons with their ground state (18 atoms, 15 k-points): 33 min on 16 vCPUs (AMD EPYC).", "pydefect, finite-size charge corrections, 10 runs: 2 to 4 s each on 4 vCPUs, summing to 29 s.", "Its runs, timed or not, include those on the perfect crystal, and any on an element, but not those behind its hull of competing phases."]}}